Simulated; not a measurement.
{"formula": "Ba2BiMnS5", "space_group": "Cmc2_1", "property": "Bader charges", "method": {"name": "r²SCAN+rVV10, with Bader's analysis of the density", "program": "our DFT code", "known_error": "In our tests on over 100 crystals, our DFT code's and VASP's mean charges of an element differed by 0.01 e in the median, and by about 0.3 e at most, in perchlorates, where our DFT code's match a calculation with all the electrons."}, "notes": ["Sites are numbered by element in the order of the structure's list, and are given only where an element's atoms differ by 0.05 e or more.", "A Bader charge is not an oxidation state: in a salt it's usually smaller, and in an alloy it also counts how the atoms share the space.", "Our own script averages the atoms' charges, and gives any maximum of the density on a bond between two like atoms of a non-metal or metalloid to those atoms.", "The values leave out spin–orbit coupling.", "The remaining notes are on the crystal's structure and ground state.", "Without spin–orbit coupling, the gap in r²SCAN+rVV10 of a compound of Pb, Bi or Po can be far wider than the real one, as it is in PbTe and Bi₂Te₃.", "r²SCAN+rVV10 can choose the wrong magnetic order, or give one to a crystal that really has none."], "caution": "The crystal's structure or ground state is in some doubt; see the notes after the results.", "values": {"mean_charges_e": {"Ba": 1.49, "Bi": 1.34, "Mn": 1.22, "S": -1.11}, "charges_of_unlike_sites_e": {"S1": -1.08, "S2": -1.12, "S3": -1.14, "S4": -1.17, "S5": -1.04}, "mean_basin_volumes_Å3": {"Ba": 25.8, "Bi": 22.7, "Mn": 12.5, "S": 30.3}}, "structure": {"cell": {"a": 4.206, "b": 17.775, "c": 12.738}, "sites": [["Ba", "4a", 0, 0.1173, 0], ["Ba", "4a", 0, 0.1327, 0.3562], ["Bi", "4a", 0, 0.1993, 0.6603], ["Mn", "4a", 0, 0.4523, 0.2642], ["S", "4a", 0, 0.0198, 0.6947], ["S", "4a", 0, 0.2971, 0.0168], ["S", "4a", 0, 0.3232, 0.3167], ["S", "4a", 0, 0.3437, 0.6764], ["S", "4a", 0, 0.4932, 0.9206]], "relaxed_in": "r²SCAN+rVV10", "starting_structure": "a calculated one from the Alexandria database"}, "ground_state": {"method": "r²SCAN+rVV10", "program": "our DFT code", "energy_above_hull_meV_per_atom": 43, "magnetic_order": "antiferromagnetic"}, "notes_on_the_results": {"notes": ["The remaining notes are on the crystal's structure and ground state.", "Against the structure on which the magnetic orders were first compared, the lowest one's relaxation shifts atoms by up to 0.09 Å.", "The ground state's band edges weren't searched for again with spin–orbit coupling, so its gap with that may be too wide."]}, "run_times": {"this_property": ["Our DFT code, r²SCAN+rVV10 single point with Bader charges (36 atoms, 96 k-points, spin-polarised): 3.6 min on 16 vCPUs (AMD EPYC)."]}}